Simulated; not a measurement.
{"formula": "Sc8IrPd2", "space_group": "C2/m", "property": "relaxed structure and formation energy", "method": {"name": "r²SCAN", "program": "dft", "known_error": "On alloys and other crystals with few anions or none in our tests, it missed measured formation enthalpies by 0.05 eV per atom and volumes by 1.5% on average. Its competing phases and elements may have used any of our builds. Put on one zero, their energies agreed within 0.13 meV per atom in nine of ten, but about one magnetic run in fifty ended in another state."}, "notes": ["A learned potential took the relaxation's first steps, and DFT finished it. No distortion of lower symmetry was looked for, except any that an order of spins or orbitals brings, so the crystal may be unstable against one.", "The values with spin–orbit coupling rest on a further run, with no atom moved. All the others leave it out.", "The hull is built from a list of measured and predicted phases of these elements, in the same method. Most of those were relaxed by a learned potential and then loosely by DFT, which in a few left the potential's cell as it was.", "In our tests the cohesive energies of 22 transition metals missed by 0.4 eV per atom on average, and a compound carries its elements' errors in proportion.", "The states at the Fermi level are averaged over about 0.1 eV.", "A label such as Sc1 counts that element's sites, in the structure's order.", "The formation energy is relative to hcp Sc (ferromagnetic in r²SCAN, unlike the real metal; the moments lower that metal by about 40 meV per Sc atom), fcc Ir and fcc Pd (ferromagnetic in r²SCAN, unlike the real metal; the moments lower that metal by about 10 meV per Pd atom).", "Our list of phases has no other structure of this formula, so none was compared."], "structure": {"cell": {"a": 15.895, "b": 4.765, "c": 6.384, "beta": 109.37}, "sites": [["Sc", "4i", 0.0963, 0, 0.4412], ["Sc", "4i", 0.166, 0, 0.9638], ["Sc", "4i", 0.3041, 0, 0.7036], ["Sc", "4i", 0.4705, 0, 0.2072], ["Ir", "2a", 0, 0, 0], ["Pd", "4i", 0.3182, 0, 0.3061]], "relaxed_in": "r²SCAN", "before_relaxation": {"source": "a calculated one from the Alexandria database", "space_group": "C2/m", "cell": {"a": 15.921, "b": 4.761, "c": 6.407, "beta": 109.3}, "sites": [["Sc", "4i", 0.0958, 0, 0.4425], ["Sc", "4i", 0.1656, 0, 0.9632], ["Sc", "4i", 0.3044, 0, 0.7044], ["Sc", "4i", 0.4712, 0, 0.2084], ["Ir", "2a", 0, 0, 0], ["Pd", "4i", 0.3179, 0, 0.3052]]}}, "values": {"formation_energy_eV_per_atom": -0.598, "energy_above_hull_meV_per_atom": 18, "cohesive_energy_eV_per_atom": 4.92, "band_gap_eV": 0.0, "states_at_fermi_level_per_eV_per_atom": 0.8, "unenhanced_sommerfeld_coefficient_mJ_per_K2_per_mol_of_atoms": 1.89, "density_g_per_cm3": 5.57, "volume_Å3_per_atom": 20.73, "magnetic_order": "none", "formation_energy_with_spin_orbit_eV_per_atom": -0.597, "band_gap_with_spin_orbit_eV": 0.0, "states_at_fermi_level_with_spin_orbit_per_eV_per_atom": 0.79, "dimensions_of_bonding": 3, "is_polar": false, "nearest_neighbours_Å": {"Sc–Pd": 2.62, "Sc–Ir": 2.72}, "neighbours": {"Sc1": "1 Ir at 2.72 Å, 2 Pd at 2.95 Å and 10 Sc at 3.15 to 3.66 Å", "Sc2": "3 Pd (1 at 2.67 and 2 at 3.00 Å), 1 Ir at 2.72 Å and 9 Sc at 3.12 to 3.57 Å", "Sc3": "3 Pd (1 at 2.62 and 2 at 3.06 Å) and 10 Sc at 3.12 to 3.53 Å", "Sc4": "1 Pd at 2.70 Å, 2 Ir at 2.84 Å and 10 Sc at 3.09 to 3.66 Å", "Ir": "8 Sc (4 at 2.72 and 4 at 2.84 Å) [cube]", "Pd": "9 Sc at 2.62 to 3.06 Å"}, "lowest_mixture_of_other_formulas": [{"formula": "Sc2Pd", "space_group": "Fd-3m", "share_of_atoms": 0.545, "formation_energy_eV_per_atom": -0.662, "structure_is_from": "the Materials Project"}, {"formula": "Sc11Ir4", "space_group": "Fm-3m", "share_of_atoms": 0.341, "formation_energy_eV_per_atom": -0.746, "structure_is_from": "the Materials Project"}, {"formula": "Sc", "share_of_atoms": 0.114}], "energy_above_that_mixture_meV_per_atom": 18}, "notes_on_the_results": {"notes": ["No lower state came from starting with parallel or opposed spins."]}, "run_times": {"relaxation_and_ground_state": ["The learned potential PET-MAD, first guess at the structure, which DFT may not use (11 atoms): 12 s on 4 vCPUs (AMD EPYC).", "r²SCAN single point, 4 runs (11 atoms): from 14 s (144 k-points, light settings) to 20 s (200 k-points, light settings) on 4 vCPUs (AMD EPYC), summing to 70 s.", "r²SCAN single point, 9 runs: from 11 s (11 atoms, 144 k-points, spin-polarised, light settings) to 47 s (22 atoms, 100 k-points, spin-polarised, light settings) on 16 vCPUs (AMD EPYC), summing to 3.0 min.", "r²SCAN relaxation (11 atoms, 200 k-points, 5 steps): 17 s on 16 vCPUs (AMD EPYC).", "r²SCAN single point with band energies (11 atoms, 200 k-points, bands at 338 k-points): 22 s on 16 vCPUs (AMD EPYC).", "r²SCAN single point with density of states (11 atoms, 100 k-points, 800-point k-mesh for the density of states): 11 s on 16 vCPUs (AMD EPYC).", "r²SCAN+SOC single point with density of states (11 atoms, 100 k-points, 800-point k-mesh for the density of states): 57 s on 16 vCPUs (AMD EPYC).", "Together these used 81 vCPU-minutes."]}}